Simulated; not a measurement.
{"formula": "LiNiNpS3", "space_group": "P2_1/m", "property": "magnetic ground state among collinear orders", "method": {"name": "r²SCAN", "program": "dft", "known_error": "On compounds of Ce, Yb and the actinides in our tests, it told rightly whether a magnet has a net moment or is an antiferromagnet in 29 of 41, and gave moments to 30 of 43 that have no magnetic order."}, "notes": ["The moments are spins alone, and a site's is that within a sphere whose radius is about 0.4 of its atom's shortest bond.", "A label such as S1 counts that element's sites, in the structure's order.", "The values with spin–orbit coupling rest on a further run, with no atom moved and the spins started along c. All the others leave it out. A small change in an actinide's spin doesn't show that the coupling matters little.", "A partly filled 5f shell has several states in r²SCAN, and a calculation can end in one that is up to 0.1 eV per atom above the lowest, with another gap and another ranking of the magnetic orders.", "The moments on neptunium are the spins alone, without the orbital moment, which opposes the spin and is usually as large or larger. The real moments on neptunium, and their order, may be quite different, or they may vanish.", "Plain r²SCAN's moments in the antiferromagnetic metals that we tested were about right where the measured ones are large, but 1 to 2 μB too high where those are about 2 μB or less. Plain r²SCAN also gives moments, small or large, to many metals that have no magnetic order.", "r²SCAN puts the filled 5f levels of neptunium too high and the empty ones too low, which can close a gap.", "Without a U, r²SCAN can turn an insulating sulfide or selenide with moments into a metal, as r²SCAN did GaV₄S₈ in our tests, though most such metals had no gap in HSE06 either."], "caution": "Some of these results are doubtful; see the notes after them.", "values": {"magnetic_order": "antiferromagnetic", "kind_of_order_is_decided_in_this_method": false, "net_moment_μB_per_formula_unit": 0.0, "site_moments_μB": {"Ni": [1.03, -1.03], "Np": [3.28, -3.28], "S1": [0.08, -0.08], "S2": [0.06, -0.06], "S3": [0.2, -0.2]}, "with_spin_orbit": {"sizes_of_spin_moments_μB": {"Ni": 1.04, "Np": 3.1, "S": {"from": 0.06, "to": 0.2}}}, "without_it_on_the_same_k_points": {"sizes_of_spin_moments_μB": {"Ni": 1.06, "Np": 3.28, "S": {"from": 0.06, "to": 0.21}}}, "list_of_orders": [{"order": "the ground state's order (spins opposed in none of the Ni–Ni pairs at 2.61 Å, all of the Ni–Np pairs at 3.26 Å, none of the Np–Np pairs at 4.12 Å, none of the Ni–Np pairs at 6.25 Å and all at 6.28 Å)", "energy_meV_per_magnetic_atom": -1.0}, {"order": "Ni opposed to Np (spins opposed in none of the Ni–Ni pairs at 2.61 Å, all of the Ni–Np pairs at 3.26 Å, none of the Np–Np pairs at 4.12 Å, all of the Ni–Np pairs at 6.25 Å and all at 6.28 Å)", "energy_meV_per_magnetic_atom": 0}, {"order": "spins opposed in none of the Ni–Ni pairs at 2.61 Å, all of the Ni–Np pairs at 3.26 Å, all of the Np–Np pairs at 4.12 Å, all of the Ni–Np pairs at 6.25 Å and none at 6.28 Å", "energy_meV_per_magnetic_atom": 9.7}, {"order": "spins opposed in all of the Ni–Ni pairs at 2.61 Å, all of the Ni–Np pairs at 3.26 Å, all of the Np–Np pairs at 4.12 Å, none of the Ni–Np pairs at 6.25 Å and none at 6.28 Å (0.2 to 0.9 μB on Ni)", "energy_meV_per_magnetic_atom": 56}]}, "structure": {"cell": {"a": 7.531, "b": 3.851, "c": 9.026, "beta": 100.31}, "sites": [["Li", "2e", 0.1577, 0.25, 0.1347], ["Ni", "2e", 0.0798, 0.25, 0.5841], ["Np", "2e", 0.6666, 0.25, 0.1736], ["S", "2e", 0.0788, 0.25, 0.8384], ["S", "2e", 0.6024, 0.25, 0.8578], ["S", "2e", 0.7864, 0.25, 0.4705]], "relaxed_in": "r²SCAN", "starting_structure": "a calculated one from the Alexandria database"}, "ground_state": {"method": "r²SCAN", "program": "dft", "energy_above_hull_meV_per_atom": 68}, "notes_on_the_results": {"notes": ["By their coarse meshes of k-points, the list's energies can be several meV off.", "The magnetic order is undecided, since the lowest states are too close to rank with confidence. One of them has a net moment of 2.1 μB per formula unit, and the values are for another. Spins are parallel out to 2.61 Å, and opposed in all of the Ni–Np pairs at 3.26 Å and in none of the Ni–Ni pairs at 3.85 Å.", "This is the lowest state found from 26 collinear starts. The list's distances and energies, per Ni or Np atom, are from rougher runs with fewer k-points, on the structure relaxed from parallel spins. With the full k-points, and relaxed only where that promised a gain, this state lies 0.4 meV per Ni or Np atom below the state that parallel spins led to. Relaxing this order promised next to no gain, so its structure is the one to which the parallel start relaxed. Some spins of a parallel start turned over by themselves, so there is no relaxed parallel state to compare with. The list leaves out further states, from +10.7 up."]}}